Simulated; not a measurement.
{"formula": "BaPt3AuGa", "space_group": "P-6m2", "property": "relaxed structure and formation energy", "method": {"name": "r²SCAN", "program": "our DFT code", "known_error": "On alloys and other crystals with few anions or none in our tests, it missed measured formation enthalpies by 0.05 eV per atom and volumes by 1.5% on average. Its competing phases and elements may have used one too. Put on one zero, their energies agreed within 0.13 meV per atom in nine of ten, but about one magnetic run in fifty ended in another state."}, "notes": ["A learned potential took the relaxation's first steps, and DFT finished it. No distortion of lower symmetry was looked for, except any that an order of spins or orbitals brings, so the crystal may be unstable against one.", "The values with spin–orbit coupling rest on a further run, with no atom moved. All the others leave it out. In our tests on six compounds, our DFT code and VASP differed by 0.01 eV per atom on average in the coupling's effect on the formation energy.", "The hull is built from a list of measured and predicted phases of these elements, in the same method. Most of those were relaxed by a learned potential and then loosely by DFT, which in a few left the potential's cell as it was.", "In our tests the cohesive energies of 22 transition metals missed by 0.4 eV per atom on average, and a compound carries its elements' errors in proportion.", "The states at the Fermi level are averaged over about 0.1 eV.", "The formation energy is relative to bcc Ba, fcc Pt, fcc Au and α-Ga.", "Our list of phases has no other structure of this formula, so none was compared."], "values": {"formation_energy_eV_per_atom": -0.721, "energy_above_hull_meV_per_atom": 26, "cohesive_energy_eV_per_atom": 4.94, "band_gap_eV": 0.0, "states_at_fermi_level_per_eV_per_atom": 0.31, "unenhanced_sommerfeld_coefficient_mJ_per_K2_per_mol_of_atoms": 0.74, "density_g_per_cm3": 13.73, "volume_Å3_per_atom": 19.94, "magnetic_order": "none", "formation_energy_with_spin_orbit_eV_per_atom": -0.695, "band_gap_with_spin_orbit_eV": 0.0, "states_at_fermi_level_with_spin_orbit_per_eV_per_atom": 0.34, "dimensions_of_bonding": 3, "is_polar": false, "nearest_neighbours_Å": {"Pt–Ga": 2.62, "Pt–Au": 2.69, "Ba–Au": 3.34}, "neighbours": {"Ba": "3 Au at 3.34 Å, 3 Ga at 3.34 Å, 12 Pt at 3.55 Å and 2 Ba at 4.13 Å", "Pt": "2 Ga at 2.62 Å, 2 Au at 2.69 Å, 4 Pt (2 at 2.80 and 2 at 2.99 Å) and 4 Ba at 3.55 Å [icosahedron]", "Au": "6 Pt at 2.69 Å, 3 Ba at 3.34 Å and 3 Ga at 3.34 Å", "Ga": "6 Pt at 2.62 Å, 3 Ba at 3.34 Å and 3 Au at 3.34 Å"}, "lowest_mixture_of_other_formulas": [{"formula": "Ba3Pt11Ga4", "space_group": "C2/m", "share_of_atoms": 0.75, "formation_energy_eV_per_atom": -0.824, "structure_is_from": "our own calculations"}, {"formula": "BaAu5", "space_group": "P6/mmm", "share_of_atoms": 0.15, "formation_energy_eV_per_atom": -0.486, "structure_is_from": "the Materials Project"}, {"formula": "Ba2Pt5Au5", "space_group": "Pmmm", "share_of_atoms": 0.1, "formation_energy_eV_per_atom": -0.563, "structure_is_from": "Alexandria"}], "energy_above_that_mixture_meV_per_atom": 26}, "structure": {"cell": {"a": 5.787, "c": 4.126}, "sites": [["Ba", "1a", 0, 0, 0], ["Pt", "3k", 0.5056, 0.4944, 0.5], ["Au", "1c", "1/3", "2/3", 0], ["Ga", "1e", "2/3", "1/3", 0]], "relaxed_in": "r²SCAN", "before_relaxation": {"source": "a calculated one from the Open Quantum Materials Database", "space_group": "P-6m2", "cell": {"a": 5.841, "c": 4.172}, "sites": [["Ba", "1a", 0, 0, 0], ["Pt", "3k", 0.5057, 0.4943, 0.5], ["Au", "1c", "1/3", "2/3", 0], ["Ga", "1e", "2/3", "1/3", 0]]}}, "notes_on_the_results": {"notes": ["No lower state came from starting with parallel spins."]}, "run_times": {"relaxation_and_ground_state": ["The learned potential PET-MAD, first guess at the structure, which DFT may not use (6 atoms): 13 s on 4 vCPUs (AMD EPYC).", "Our DFT code, r²SCAN single point, 5 runs (6 atoms): from 9 s (96 k-points, spin-polarised) to 19 s (972 k-points) on 4 vCPUs (AMD EPYC), summing to 66 s.", "Our DFT code, r²SCAN relaxation (6 atoms, 441 k-points, 5 steps): 14 s on 4 vCPUs (AMD EPYC).", "Our DFT code, r²SCAN relaxation (6 atoms, 972 k-points, 4 steps): 11 s on 16 vCPUs (AMD EPYC).", "Our DFT code, r²SCAN single point with band energies (6 atoms, 490 k-points, bands at 171 k-points): 23 s on 4 vCPUs (AMD EPYC).", "Our DFT code, r²SCAN single point with density of states (6 atoms, 175 k-points, 1,400-point k-mesh for the density of states): 16 s on 4 vCPUs (AMD EPYC).", "Our DFT code, r²SCAN+SOC single point with density of states (6 atoms, 175 k-points, 1,400-point k-mesh for the density of states): 20 s on 16 vCPUs (AMD EPYC).", "Together these used 17 vCPU-minutes."]}}